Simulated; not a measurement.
{"formula": "LaPdTl", "space_group": "P-62m", "property": "plasma frequency and Fermi velocity", "method": {"name": "r²SCAN", "program": "The DFT code and BoltzTraP2 26.3.1", "known_error": "In our tests on 28 metals, its plasma frequencies missed the measured ones by 13% in the median and were mostly too high, most of all in the magnets Fe and FeSn, at 1.7 and 2.6 times the measured."}, "notes": ["BoltzTraP2 interpolated the bands from 228 irreducible k-points. The sums over the Fermi surface are at 300 K, without spin–orbit coupling. The plasma frequency is Drude's, unscreened. All electrons are taken to have one mean free path λ, which isn't calculated. Correlations that make electrons heavier are left out."], "structure": {"cell": {"a": 7.977, "c": 4.021}, "sites": [["La", "3f", 0.409, 0, 0], ["Pd", "1a", 0, 0, 0], ["Pd", "2d", "1/3", "2/3", 0.5], ["Tl", "3g", 0.7428, 0, 0.5]], "relaxed_in": "r²SCAN", "starting_structure": "a measured one from the Crystallography Open Database"}, "values": {"plasma_frequency_eV": 3.24, "rms_fermi_velocity_1e5_m_per_s": 3.62, "resistivity_times_mean_free_path_1e-16_ohm_m2": 19.2, "lowest_plasma_frequency_eV": 2.81, "highest_plasma_frequency_eV": 3.96, "resistivity_times_mean_free_path_along_best_axis_1e-16_ohm_m2": 12.3, "resistivity_times_mean_free_path_along_worst_axis_1e-16_ohm_m2": 26.5}, "ground_state": {"method": "r²SCAN", "program": "dft", "energy_above_hull_meV_per_atom": 0, "magnetic_order": "none"}, "notes_on_the_results": {"notes": ["The plasma frequency is 2.81 eV in the ab plane and 3.96 along c, with a root mean square of 3.24. On their own k-mesh, these sums have 0.75 states per eV and atom at the Fermi level.", "The resistivity times λ is 26.5 × 10⁻¹⁶ Ω m² in the ab plane and 12.3 along c, with a harmonic mean of 19.2."]}, "run_times": {"this_property": ["r²SCAN single point with band energies (9 atoms, 250 k-points, bands at 49 k-points): 36 s on 4 vCPUs (AMD EPYC).", "r²SCAN single point with band energies, 4 runs (9 atoms, 250 k-points): from 19 s (bands at 108 k-points) to 25 s (bands at 320 k-points) on 16 vCPUs (AMD EPYC), summing to 86 s.", "BoltzTraP2, band interpolation and Boltzmann transport, 3 runs (9 atoms, 6 bands): from 6 s (108 irreducible k-points) to 7 s (49 irreducible k-points) on 4 vCPUs (AMD EPYC), summing to 19 s.", "Together these used 27 vCPU-minutes."]}}